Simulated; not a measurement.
{"formula": "CuHg2GaTe4", "space_group": "I-42m", "property": "band gap under pressure", "method": {"name": "r²SCAN+rVV10, from cells of slightly less and more volume with the shape and atoms relaxed, at 0 K", "program": "dft", "known_error": "In our tests of r²SCAN on nine mostly stiff crystals without moments, the gap's dE/d ln V was on average 1.0 eV from the measured one and its dE/dP 7 meV per GPa, though a soft crystal's error per GPa can be many times that."}, "notes": ["The remaining notes are on the crystal's structure and ground state.", "r²SCAN+rVV10 puts Cu's and Ag's filled d levels too high, so such a compound's gap is typically 0.6 to 1.1 eV too narrow, and can close."], "caution": "Some of these results are doubtful; see the notes after them.", "values": {"gap_slope_with_pressure_meV_per_GPa": null, "gap_slope_with_log_volume_eV": null, "least_direct_gap_slope_with_log_volume_eV": null, "hydrostatic_bulk_modulus_GPa": 49.5}, "structure": {"cell": {"a": 6.214, "c": 12.686}, "sites": [["Cu", "2a", 0, 0, 0], ["Hg", "4d", 0, 0.5, 0.25], ["Ga", "2b", 0, 0, 0.5], ["Te", "8i", 0.245, 0.245, 0.1117]], "relaxed_in": "r²SCAN+rVV10", "starting_structure": "a calculated one, made by putting other elements into a structure from the Materials Project or the Crystallography Open Database and relaxing it with the learned potential PET-OMat"}, "ground_state": {"method": "r²SCAN+rVV10", "program": "dft", "energy_above_hull_meV_per_atom": 13, "band_gap_eV": 0.08, "band_gap_with_spin_orbit_eV": 0.0, "magnetic_order": "none"}, "notes_on_the_results": {"notes": ["With 1% less and more volume (steps of 0.01 in ln V), and the shape and atoms relaxed, the pressure changes by +0.51 and −0.48 GPa, which is a bulk modulus of 49.5 GPa. Each 1% of volume changes a by 0.35% and c by 0.30%.", "The r²SCAN+rVV10 gap falls under 0.05 eV, which counts as none, when stretched, so no slope is given. From the squeezed cell to the stretched one, the conduction bands begin 0.116, 0.083 and 0.049 eV above the top of the valence bands.", "Spin–orbit coupling closes the gap in r²SCAN+rVV10, so these values, which leave it out, may be far off.", "The remaining notes are on the crystal's structure and ground state.", "Another structure of this formula, one from Alexandria in space group I-4, lies 13 meV per atom below the crystal."]}, "run_times": {"this_property": ["r²SCAN+rVV10 relaxation in a fixed cell, 5 runs (8 atoms, 392 k-points): from 10 s (1 step) to 21 s (3 steps) on 16 vCPUs (AMD EPYC), summing to 81 s.", "r²SCAN+rVV10 single point with band energies (8 atoms, 5×5×5 k-mesh, bands at 61 k-points): 25 s on 4 vCPUs (AMD EPYC).", "r²SCAN+rVV10 single point with band energies, 2 runs (8 atoms, 200 k-points, bands at 99 k-points): 14 s each on 16 vCPUs (AMD EPYC).", "Together these used 31 vCPU-minutes."]}}